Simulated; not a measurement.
{"formula": "CoMnP2O7", "space_group": "P1", "property": "surface energy and band edges", "of": {"face": "(0 1 0)", "terminations": ["O, with O at 0.08 Å and Mn at 0.42 Å beneath it as cut", "2 O, with Co at 0.29 Å beneath it as cut"]}, "method": {"name": "r²SCAN+U (U = 2.3 eV on Co and 1.7 eV on Mn) on a slab", "program": "dft"}, "notes": ["The cut breaks 8.3 Co–O (2.11 to 2.17 Å) and 8.3 Mn–O (2.14 to 2.36 Å) bonds per nm², for the two new faces together.", "The slab's two sides differ, so its energy and stress are their means, and any pair of numbers is in the order of the terminations.", "With a U, the d or f electrons at a face may have several states, and no other was sought.", "The slab is bare and stoichiometric. A learned potential (PET-OMat) chose its cut.", "The remaining notes are on the crystal's structure and ground state.", "In our tests on oxides, the gap in r²SCAN with a U missed measured ones by 0.5 eV on average, and was about as often too wide as too narrow.", "r²SCAN+U can choose the wrong magnetic order, or give one to a crystal that really has none.", "With a U, an order of the d orbitals can distort a crystal far more than it really does."], "caution": "Some of these results are doubtful; see the notes after them.", "structure": {"cell": {"a": 4.523, "b": 5.331, "c": 5.371, "alpha": 104.15, "beta": 97.62, "gamma": 97.77}, "sites": [["Co", "1a", 0, 0, 0], ["Mn", "1a", 0.0083, 0.3798, 0.6178], ["P", "1a", 0.411, 0.9018, 0.5361], ["P", "1a", 0.5932, 0.4679, 0.1055], ["O", "1a", 0.2167, 0.7808, 0.7037], ["O", "1a", 0.2377, 0.0511, 0.3769], ["O", "1a", 0.2931, 0.315, 0.9415], ["O", "1a", 0.4991, 0.6512, 0.3523], ["O", "1a", 0.7135, 0.0638, 0.6866], ["O", "1a", 0.7689, 0.6305, 0.96], ["O", "1a", 0.7861, 0.2983, 0.2243]], "relaxed_in": "r²SCAN+U (U = 2.3 eV on Co and 1.7 eV on Mn)", "starting_structure": "a calculated one from the Open Quantum Materials Database", "slab": {"atoms": 66, "thickness_A": 15.3, "surface_cell": {"a": 6.55, "b": 7.47, "gamma": 99.9}}}, "values": {"mean_surface_energy_J_per_m2": null, "ionisation_energy_eV": null, "electron_affinity_eV": null}, "ground_state": {"method": "r²SCAN+U", "program": "dft", "energy_above_hull_meV_per_atom": 2, "magnetic_order": "antiferromagnetic"}, "notes_on_the_results": {"notes": ["As cut, the slab has an electric field inside, from a polar cut or from charge that passes between its sides, and it wasn't relaxed. Another termination of this face needn't have one. Such a field tilts a slab's levels, and makes its energy depend on its thickness. So its figures are unreliable, and none is given as a value.", "The remaining notes are on the crystal's structure and ground state.", "The crystal's structure is within 0.1 Å of space group C2.", "The crystal's relaxation began in space group C2 with 11 atoms in the primitive cell, and didn't keep that symmetry."], "on_the_method": {"known_error": "None applies, since it gives no value."}}, "run_times": {"this_property": ["The learned potential PET-OMat, first guess at the structure, which DFT may not use (22 atoms): 9 s on 4 vCPUs (Intel Xeon).", "The learned potential PET-OMat, screening and relaxations of candidate slabs, 7 runs: from 2.7 min (at most 96 atoms, 1 face) to 9.5 min (at most 96 atoms, 13 faces) on 16 vCPUs, summing to 30 min.", "r²SCAN+U single point, 22 runs (spin-polarised): from 14 s (22 atoms, 48 k-points) to 29 min (110 atoms, 48 k-points, cell with vacuum) on 16 vCPUs (AMD EPYC), summing to 1.7 h.", "r²SCAN+U single point (132 atoms, 55 k-points, spin-polarised, cell with vacuum): 50 min on 32 vCPUs (AMD EPYC).", "r²SCAN+U relaxation in a fixed cell, 7 runs (spin-polarised): from 34 s (22 atoms, 48 k-points, 6 steps) to 14 min (132 atoms, 8 k-points, cell with vacuum, 10 steps) on 16 vCPUs (AMD EPYC), summing to 36 min.", "r²SCAN+U single point with band energies, 2 runs (spin-polarised): 12 s (22 atoms, 36 k-points, bands at 1 k-point) and 9.2 min (132 atoms, 8 k-points, bands at 22 k-points, cell with vacuum) on 16 vCPUs (AMD EPYC).", "r²SCAN+U single point with band energies (22 atoms, 24 k-points, bands at 1 k-point, spin-polarised): 22 s on 4 vCPUs (AMD EPYC).", "HSE06 single point with band energies (22 atoms, 24 k-points, bands at 2 k-points, spin-polarised): 60 s on 16 vCPUs (AMD EPYC).", "Together these used 74 vCPU-hours.", "These runs were for 8 cuts of its faces together."]}}